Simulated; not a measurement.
{"formula": "LaMg3Bi3", "space_group": "R-3", "property": "point defect", "of": {"defect": "interstitial La"}, "method": {"name": "r²SCAN+rVV10 supercell at one k-point, searched from several starting structures in PBEsol, corrected for its size, and set against HSE06's band edges", "program": "VASP 6.6.1, with our DFT code for the band edges and the permittivity, and pydefect 0.10.1 for the correction"}, "notes": ["Charges from +3 to −3 were calculated, in a supercell of 56 atoms whose images lie 12.2 Å apart. There, at one mean-value k-point, away from Γ, VASP relaxed 20 defect structures with PBEsol, and then, with r²SCAN+rVV10, the best at each charge that the defect held. A relaxation stops, often at its first step in the second functional, once it is predicted to gain under 4 meV more in the first or 8 meV in the second, and that gain is counted. One that runs out of steps may have up to 50 meV left. The size correction (after Kumagai and Oba) uses a static permittivity of 18 to 24 by axis.", "Where La has a partly filled d or f shell, its levels are less sure, since r²SCAN misplaces such a shell. Much of the conduction-band bottom lies on La, whose 4f levels r²SCAN+rVV10 misplaces, so the defect's levels are less sure than usual.", "The remaining notes are on the crystal's structure and ground state.", "Without spin–orbit coupling, the gap in r²SCAN+rVV10 of a compound of Pb, Bi or Po can be far wider than the real one, as it is in PbTe and Bi₂Te₃.", "With spin–orbit coupling a gap in r²SCAN+rVV10 is usually too narrow, so it needn't be nearer the real one than the gap without."], "caution": "Some of these results are doubtful; see the notes after them.", "values": {"host_band_gap_eV": 1.04, "stable_charges": [3, 2, 1, 0], "transition_levels": [{"charges": "+3/+2", "above_valence_band_eV": 0.68, "below_conduction_band_eV": 0.36}, {"charges": "+2/+1", "above_valence_band_eV": 0.81, "below_conduction_band_eV": 0.24}, {"charges": "+1/0", "above_valence_band_eV": 0.94, "below_conduction_band_eV": 0.11, "kind": "probably a shallow donor"}], "formation_energy_with_fermi_level_at_valence_band_top_eV": {"+3": -1.42, "+2": -0.74, "+1": 0.07, "0": 1.0}, "formation_energy_with_fermi_level_in_mid_gap_eV": 0.15, "growth_for_these_energies": {"favours_the_defect": "most", "chemical_potentials_from_elements_at_0_K_eV": {"La": -1.8}, "in_equilibrium_with": ["elemental Mg", "solid LaBi from the Materials Project"]}, "opposite_growth": {"chemical_potentials_from_elements_at_0_K_eV": {"La": -2.66}, "in_equilibrium_with": ["solid Mg₃Bi₂ from the Materials Project", "solid La₃Mg₂Bi₆ (structure by analogy)"], "adds_to_formation_energy_eV": 0.86}, "unpaired_electrons": {"+3": 0, "+2": 1, "+1": 2, "0": 3}}, "structure": {"cell": {"a": 8.25, "c": 22.95}, "sites": [["La", "6c", 0, 0, 0.1663], ["Mg", "18f", 0.0022, 0.3343, 0.6235], ["Bi", "18f", 0.0014, 0.3319, 0.42]], "relaxed_in": "r²SCAN+rVV10", "starting_structure": "a guess, made by putting other elements into another crystal's structure, and relaxing or resizing it with learned potentials"}, "ground_state": {"method": "r²SCAN+rVV10", "program": "our DFT code", "energy_above_hull_meV_per_atom": 0, "magnetic_order": "none"}, "notes_on_the_results": {"notes": ["Aligned by the mean electrostatic potential, HSE06's valence-band top lies 0.05 eV below r²SCAN+rVV10's, and its conduction-band bottom 0.05 eV above r²SCAN+rVV10's, whose gap is 0.95 eV with the supercell's settings. These values leave out spin–orbit coupling, which narrows the ground state's gap by 0.48 eV. Unless it is said below, a deep level stays put while those edges move, so its depth changes by that edge's shift.", "At a charge of +2, +1 and 0 the electron has a wide orbital made of the band's own states, so that electron's energy is counted from the conduction-band bottom, and moves with it from r²SCAN to HSE06.", "At a charge of +3, it has 6 Bi at 3.32 Å and 2 Mg at 4.03 Å. At a charge of +2, with one unpaired electron, it has 6 Bi at 3.33 to 3.36 Å and 6 Mg at 4.01 to 4.05 Å. At a charge of +1, with two unpaired electrons, it has 6 Bi at 3.38 Å and 6 Mg at 4.01 Å. At a charge of 0, with three unpaired electrons, it has 6 Bi at 3.39 Å and 6 Mg at 4.01 Å.", "From its element at 0 K, whatever else that would form, it costs 1.80 eV less.", "The following capture's numbers are only for information, and aren't settled, since a carrier has a wide orbital, which so small a cell confines. At a charge of +2 the defect can capture a hole from the valence-band top, which frees 0.68 eV. The atoms then move, by 2.1 amu^½ Å in mass-weighted distance, and give 0.10 eV to phonons, so the emission peaks at 0.58 eV. Of that relaxation, 0.07 eV is the correction for the cell's size, mostly for the ions' polarisation beyond it. The motion and its forces are only those within the cell. They relax too little within the cell for the phonons' energy to be told from noise, but by a classical estimate the band is 0.17 eV wide at half its height at 300 K. As it came, that energy is 17 meV, for a Huang–Rhys factor of 5.9, which is only for information. The two states' parabolas cross 0.81 eV up, which is the classical barrier to capture without light. Any error in HSE06's gap passes into these energies.", "With the Fermi level at the valence-band top, the formation energy is 2.13 eV at a charge of −1, 3.40 eV at −2 and 4.81 eV at −3. By these runs those charges are never stable, and in a larger cell the defect may not keep them.", "With the Fermi level less than 0.47 eV above the valence-band top its energy is below zero, so it would form until it had pushed the Fermi level back.", "The level (+1/0) is probably shallow, since nearly all of its depth is the correction for the cell's size. The charges +2 and +1 are stable by 0.07 eV at most, which is within this method's error, so they may not all be stable. Each charge's spin was chosen at a k-point that splits degenerate levels, and in PBEsol unless another came close there, so a higher one may be the true one. Only its likeliest places were calculated, so a lower one may have been missed. Only the nearest neighbours are listed, so longer bonds may be left out."], "on_the_method": {"known_error": "This sort of defect wasn't checked systematically, but donors' levels deeper than 0.1 eV were 0.4 eV from measured ones on average, and anion vacancies' 0.6 eV; formation energies were 0.5 eV off for Schottky and Frenkel pairs, nearly all in halides, and a like calculation of neutral oxygen vacancies was 0.8 eV off."}}, "run_times": {"this_property": ["Our DFT code, r²SCAN single point, 2 runs (14 atoms): 7 s (25 k-points) and 18 s (98 k-points) on 4 vCPUs (AMD EPYC).", "Our DFT code, r²SCAN single point with band energies, 2 runs (14 atoms, 25 k-points): 8 s (bands at 32 k-points) and 15 s (bands at 44 k-points) on 16 vCPUs (AMD EPYC).", "Our DFT code, r²SCAN single point with band energies (14 atoms, 25 k-points, bands at 15 k-points): 11 s on 4 vCPUs (AMD EPYC).", "Our DFT code, HSE06 single point with band energies (14 atoms, 50 k-points, bands at 1 k-point): 2.5 min on 16 vCPUs (AMD EPYC).", "Our DFT code, r²SCAN single point with band energies (14 atoms, 50 k-points, bands at 4 k-points): 26 s on 4 vCPUs (Intel Xeon).", "Our DFT code, r²SCAN DFPT Γ-point phonons, permittivity and Born charges with their ground state (14 atoms, 4×4×4 k-mesh, 6×6×6 k-mesh for the density and further k-points of its own for the field's response): 3.4 min on 16 vCPUs (AMD EPYC).", "pydefect, finite-size charge corrections, 29 runs: 2 to 3 s each on 4 vCPUs (Intel Xeon), summing to 68 s.", "Its runs, timed or not, include those on the perfect crystal, and any on an element, but not those behind its hull of competing phases."]}}